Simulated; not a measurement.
{"formula": "CuS", "space_group": "P6_3/mmc", "property": "plasma frequency and Fermi velocity", "method": {"name": "r²SCAN", "program": "The DFT code and BoltzTraP2 26.3.1", "known_error": "In our tests on 28 metals, its plasma frequencies missed the measured ones by 13% in the median and were mostly too high, most of all in the magnets Fe and FeSn, at 1.7 and 2.6 times the measured."}, "notes": ["BoltzTraP2 interpolated the bands from 244 irreducible k-points. The sums over the Fermi surface are at 300 K, without spin–orbit coupling. The plasma frequency is Drude's, unscreened. All electrons are taken to have one mean free path λ, which isn't calculated. Correlations that make electrons heavier are left out.", "The remaining notes are on the crystal's structure and ground state.", "A real form can lie above another if it is made at high pressure or temperature. DFT can also misrank two forms, as r²SCAN puts rutile above anatase, and hcp Co above bcc."], "caution": "The crystal's structure or ground state is in some doubt; see the notes after the results.", "values": {"plasma_frequency_eV": 3.43, "rms_fermi_velocity_1e5_m_per_s": 5.19, "resistivity_times_mean_free_path_1e-16_ohm_m2": 21.9, "lowest_plasma_frequency_eV": 1.47, "highest_plasma_frequency_eV": 4.07, "resistivity_times_mean_free_path_along_best_axis_1e-16_ohm_m2": 15.6, "resistivity_times_mean_free_path_along_worst_axis_1e-16_ohm_m2": 113}, "measured": ["Measured on CuS (P63/mmc): plasma energy 4.02 eV (nanostructure, Drude fit).", "Measured on CuS (P63/mmc): plasma energy 4.5 eV (nanostructure, Drude fit)."], "structure": {"cell": {"a": 3.771, "c": 16.34}, "sites": [["Cu", "2c", "1/3", "2/3", 0.25], ["Cu", "4f", "1/3", "2/3", 0.6071], ["S", "2d", "1/3", "2/3", 0.75], ["S", "4e", 0, 0, 0.0643]], "relaxed_in": "r²SCAN", "starting_structure": "a measured one from the Crystallography Open Database"}, "ground_state": {"method": "r²SCAN", "program": "dft", "energy_above_hull_meV_per_atom": 8, "magnetic_order": "none"}, "notes_on_the_results": {"notes": ["The plasma frequency is 4.07 eV in the ab plane and 1.47 along c, with a root mean square of 3.43.", "The resistivity times λ is 15.6 × 10⁻¹⁶ Ω m² in the ab plane and 113 along c, with a harmonic mean of 21.9.", "The remaining notes are on the crystal's structure and ground state.", "The crystal lies 8 meV per atom above another structure of this formula, one from our own calculations in space group R-3m."]}, "run_times": {"this_property": ["r²SCAN single point with band energies (12 atoms, 363 k-points, bands at 38 k-points): 17 s on 4 vCPUs (AMD EPYC).", "r²SCAN single point with band energies, 4 runs (12 atoms, 363 k-points): from 8 s (bands at 99 k-points) to 18 s (bands at 320 k-points) on 16 vCPUs (AMD EPYC), summing to 54 s.", "BoltzTraP2, band interpolation and Boltzmann transport, 3 runs (12 atoms, 8 bands): from 3 s (99 irreducible k-points) to 4 s (38 irreducible k-points) on 4 vCPUs (Intel Xeon), summing to 10 s.", "Together these used 16 vCPU-minutes."]}}